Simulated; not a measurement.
{"material": "amorphous GeO₂", "defect": "Bi in place of Ge", "method": "These results are calculated by density functional theory, in the hybrid HSE06 unless a key names another functional. The film is modelled by 6 periodic cells, with no surface, which were chosen from 11 for a low energy and a wide gap. First the learned potential PET-MAD-S 1.6 quenched them from the melt at about 60 K/ps, with springs to keep hot anions from pairing. r²SCAN then aged each by keeping whichever of over 100 local disturbances lowered it, and r²SCAN+rVV10 relaxed it to zero stress. Plain r²SCAN then relaxed its atoms once more. Each site is a random Ge atom of a cell. The film only relaxes about the defect, and isn't melted or annealed with it, so an impurity that was there during growth may be bonded otherwise. Our plane-wave PAW DFT code relaxed each charge at fixed volume and spin, first in r²SCAN (500 eV) from distorted starts and from the neighbouring charges' structures, and then in HSE06 (450 eV) from the best of those, at the k-point (¼, ¼, ¼), with Γ too for the band edges. Spin–orbit coupling and zero-point motion are left out. Charged cells have Kumagai and Oba's correction, and vertical levels that of Gake et al., both in our own code, with the film's dielectric constants from perturbation theory in r²SCAN, at Γ in one to three of its cells.", "known_error": "In our tests, mostly on vacancies, H and main-group guests in oxides and nitrides, a site's thermodynamic level in HSE06 moved by 0.05 eV in VASP at the same structures (root mean square), by 0.2 in a cell four times as large, and by 0.2 with 60% more starts, which moved a mean of six sites by 0.1. Most hardly moved, and a few by 1 eV or more. Those starts moved HSE06's vertical levels by 0.4 eV, and formation energies in both HSE06 and r²SCAN by 0.2, apart from two sites in Si₃N₄. Where we compared them, HSE06's gaps of such cells lay from about 1.5 eV under measured ones (SiO₂ and AlN) to about 1 over (Nb₂O₅), so whether a level near an edge is in a real film's gap isn't settled.", "check_against_measurements": "In HSE06, eleven vertical levels in amorphous oxides were 0.9 eV from measured absorption, photoemission and detrapping energies (root mean square), which misses our bar of 0.6, though an absorption also has the attraction that these leave out. The error in a change was 1.2 eV, against 2.1 for predicting none. HSE06's thermodynamic levels in two silicate glasses failed against redox potentials in melts: under 80% of pairs were in order, and changes were worse than predicting none. A melt compensates each charge and these cells don't, and the errors follow the defect's charge, by about 1 eV for each unit.", "definitions": "A level is the Fermi level at which two relaxed charges are equal in energy, whatever barrier lies between them. A vertical level keeps the atoms of its first charge, and has no attraction between electron and hole. Each method's edges are its own highest filled and lowest empty levels of the same cell with nothing added. They can be tail states, and they and the film's own traps can lie on the miscoordinated atoms that a fast quench leaves. U is the level at which a charge gains an electron less that at which it loses one. It is given only at sites where every carrier is on or beside the defect, and the spin on the Bi changes in both steps with no bond between anions made or broken, so its mean needn't be the difference of the mean levels. A carrier counts as spread if under about half of it lies in a sphere of 15 atoms' volume. So small a cell can't hold a shallow, hydrogen-like state. A state with no unpaired electron is spin-restricted. Each method has its own state of each charge, which is the lowest that it found, except that one with a spread carrier has to be 0.7 eV lower to count, and one with a carrier trapped elsewhere 0.5 eV. Charges that weren't tried can be lower, as the film itself can trap further carriers. A bond is any contact within 0.45 Å of the covalent radii's sum that no third atom bridges at over 80°. Formation energies have the Fermi level at the method's own valence edge, and exchange atoms with rhombohedral Bi and Ge. They leave out what the glass itself gained, where undoing the defect shows a gain. If the Bi held all the change, its formal valence would be the charge plus 4. An atom's spin or share is that in its Voronoi cell.", "charges_tried": ["+1", "0", "−1", "−2"], "site": "6 of 6", "place_angstrom": [2.13, 7.08, 8.0], "bonds_of_the_Ge_that_was_there_in_r2scan": "O at 1.74, O at 1.74, O at 1.76, O at 1.77 Å", "the_host_cells_atoms_by_number_of_bonds_in_r2scan": {"Ge": {"4": 36}, "O": {"2": 72}}, "structure_before_relaxing_made_from_the_r2scan_host": {"lattice_angstrom": [[12.216, -0.336, -0.375], [-0.352, 12.298, 0.174], [-0.378, 0.186, 11.481]], "positions_angstrom": {"Ge1": [4.86, 0.44, 0.19], "Ge2": [6.83, 8.52, 10.1], "Ge3": [-0.54, 3.35, 10.43], "Ge4": [0.73, 9.36, 10.86], "Ge5": [4.32, 2.21, 8.97], "Ge6": [9.07, 8.0, 1.31], "Ge7": [1.39, 0.42, 5.83], "Ge8": [5.92, 10.61, 8.27], "Ge9": [1.84, 3.31, 5.37], "Ge10": [2.24, 6.26, 4.77], "Ge11": [1.4, 2.48, 8.1], "Ge12": [11.34, 9.26, 7.46], "Ge13": [0.03, 0.58, 3.05], "Ge14": [7.05, 9.04, 5.98], "Ge15": [1.27, 8.75, 3.51], "Ge16": [6.58, 1.39, 7.22], "Ge17": [6.08, 2.75, 1.65], "Ge18": [10.29, 5.98, 3.48], "Ge19": [3.29, 4.46, 1.14], "Ge20": [4.14, 5.23, 9.86], "Ge21": [1.81, 9.72, 6.42], "Ge22": [4.03, 10.02, 10.54], "Ge23": [-0.35, 6.58, 10.3], "Ge24": [3.63, 7.49, 2.4], "Ge25": [1.88, 1.79, 1.03], "Ge26": [6.91, 4.95, 11.27], "Ge27": [7.38, 5.02, 2.96], "Ge28": [11.21, 3.07, 3.67], "Ge29": [9.01, 1.97, 5.55], "Ge30": [6.43, 7.96, 3.19], "Ge31": [9.42, 6.96, 6.29], "Ge32": [11.46, 10.01, 1.29], "Ge33": [9.22, 1.82, 8.48], "Ge34": [9.28, 11.52, 6.87], "Ge35": [8.71, 6.24, 9.04], "O36": [11.63, 1.87, 2.5], "O37": [2.03, 3.4, 1.7], "O38": [2.29, 3.55, 7.04], "O39": [2.88, 4.55, 10.86], "O40": [0.54, 10.41, 0.48], "O41": [0.18, 3.42, 8.85], "O42": [-0.02, 9.72, 9.33], "O43": [9.75, 2.62, 7.01], "O44": [10.88, 11.55, 1.84], "O45": [1.59, 0.6, 2.27], "O46": [3.52, 6.52, 8.88], "O47": [2.37, 8.69, 2.14], "O48": [0.56, 1.89, -0.12], "O49": [5.15, 1.23, 10.16], "O50": [9.58, 0.33, 5.34], "O51": [1.99, 6.26, 6.47], "O52": [7.41, 7.42, 8.84], "O53": [8.11, 7.6, -0.08], "O54": [2.33, 1.67, 4.97], "O55": [-0.35, 4.98, 11.04], "O56": [7.47, 2.04, 8.59], "O57": [10.27, 6.95, 2.03], "O58": [6.99, 3.31, 3.04], "O59": [6.51, 3.29, 11.62], "O60": [4.78, 3.91, 1.82], "O61": [9.41, 0.08, 8.22], "O62": [2.63, 1.84, 9.15], "O63": [5.15, 8.23, 2.01], "O64": [6.4, 11.95, 7.29], "O65": [4.89, 1.72, 7.39], "O66": [8.73, 5.37, 3.98], "O67": [9.08, 5.65, 7.42], "O68": [2.01, 11.43, 6.69], "O69": [8.31, 10.18, 6.35], "O70": [6.22, 6.23, 3.46], "O71": [10.04, 9.28, 0.63], "O72": [10.02, 8.15, 7.45], "O73": [4.78, 3.89, 8.95], "O74": [5.81, 9.23, 7.19], "O75": [5.75, 1.04, 1.59], "O76": [2.24, 9.49, 4.76], "O77": [9.56, 2.81, 4.15], "O78": [-0.15, 12.2, 4.83], "O79": [3.34, 1.26, 0.28], "O80": [10.88, 10.87, 7.05], "O81": [10.2, 6.75, 9.81], "O82": [3.65, 7.04, 4.11], "O83": [11.3, 4.65, 2.97], "O84": [0.3, 7.75, 11.42], "O85": [0.6, 6.76, 8.8], "O86": [2.43, 4.57, 4.33], "O87": [7.99, 8.47, 2.6], "O88": [8.1, 4.91, 10.01], "O89": [4.17, 11.19, 11.86], "O90": [10.01, 2.49, 9.87], "O91": [5.13, 8.65, 10.6], "O92": [2.62, 8.74, 7.64], "O93": [0.89, 7.09, 3.99], "O94": [7.26, 2.0, 5.72], "O95": [0.08, 3.34, 5.4], "O96": [2.45, 9.33, 10.61], "O97": [4.36, 10.87, 9.03], "O98": [10.63, 6.73, 5.05], "O99": [-0.19, 9.58, 3.14], "O100": [7.88, 5.41, 1.32], "O101": [7.87, 7.52, 5.71], "O102": [6.14, 9.1, 4.48], "O103": [7.12, 10.16, 9.5], "O104": [0.17, 9.12, 6.52], "O105": [5.48, 5.87, 10.8], "O106": [0.64, 1.18, 7.22], "O107": [3.06, 6.14, 1.46], "Bi108": [2.13, 7.08, 8.0]}}, "gap_in_hse06_ev": 5.16, "gap_in_r2scan_ev": 3.88, "levels": [{"charges": "+1/0", "above_valence_edge_in_hse06_ev": 1.55, "below_conduction_edge_in_hse06_ev": 3.61, "above_valence_edge_in_r2scan_ev": 0.69}, {"charges": "0/−1", "above_valence_edge_in_hse06_ev": 2.65, "below_conduction_edge_in_hse06_ev": 2.5, "above_valence_edge_in_r2scan_ev": 1.83}, {"charges": "−1/−2", "above_valence_edge_in_hse06_ev": 6.13, "below_conduction_edge_in_hse06_ev": -0.97, "above_valence_edge_in_r2scan_ev": 5.02, "notes_on_hse06": ["Here it lies above the conduction edge, so charge −2 is at best metastable.", "Here a carrier lies mainly on the film's atoms beyond the defect's first neighbours at charge −2, in a trap that the film has anyway or that the defect made."]}], "vertical_levels": [{"from_charge": "+1", "to_charge": "0", "above_valence_edge_in_hse06_ev": 2.84, "below_conduction_edge_in_hse06_ev": 2.31}, {"from_charge": "0", "to_charge": "+1", "above_valence_edge_in_hse06_ev": 0.35, "below_conduction_edge_in_hse06_ev": 4.81}, {"from_charge": "0", "to_charge": "−1", "above_valence_edge_in_hse06_ev": 3.59, "below_conduction_edge_in_hse06_ev": 1.57}, {"from_charge": "−1", "to_charge": "0", "above_valence_edge_in_hse06_ev": 1.79, "below_conduction_edge_in_hse06_ev": 3.37}], "u_by_charge_in_hse06_ev": {"0": 1.1}, "states_in_hse06": [{"charge": "+1", "unpaired_electrons": 0, "lowest_of_the_charges_tried_at_fermi_levels": "below 1.55 eV", "formation_energy_in_r2scan_ev": 1.91, "correction_included_in_hse06_ev": 0.42, "bonds_of_the_added_Bi": "O at 1.97, O at 1.99, O at 2.00, O at 2.02, O at 2.41 Å", "other_minima": [{"uncorrected_energy_over_this_in_hse06_ev": 0.07, "unpaired_electrons": 0}, {"uncorrected_energy_over_this_in_hse06_ev": 0.98, "unpaired_electrons": 2}], "unpaired_electrons_tried_in_either_method": [0, 2], "starts": {"HSE06": 3, "r²SCAN": 15}, "largest_force_ev_per_angstrom": 0.023, "relaxed_positions_of_atoms_that_moved_over_0.15_angstrom": {"Ge21": [1.96, 9.88, 6.35], "Ge23": [-0.5, 6.57, 10.48], "Ge34": [9.4, 11.48, 6.75], "O39": [2.83, 4.71, 10.88], "O42": [-0.33, 9.78, 9.54], "O46": [3.7, 6.53, 8.86], "O53": [7.98, 7.66, 0.04], "O55": [-0.5, 4.96, 11.12], "O56": [7.55, 1.89, 8.57], "O61": [9.57, -0.02, 8.13], "O76": [2.07, 9.7, 4.66], "O80": [11.0, 10.75, 6.81], "O81": [10.09, 6.8, 9.92], "O82": [3.63, 7.19, 4.16], "O85": [0.38, 6.69, 8.9], "O89": [3.92, 11.16, 11.81], "O92": [3.11, 8.9, 7.28], "O96": [2.32, 9.31, 10.3], "O104": [0.58, 8.95, 7.04], "Bi108": [2.07, 7.34, 8.05]}}, {"charge": "0", "unpaired_electrons": 1, "carriers": "on or beside the defect", "lowest_of_the_charges_tried_at_fermi_levels": "above 1.55 eV and below 2.65 eV", "formation_energy_in_r2scan_ev": 2.59, "bonds_of_the_added_Bi": "O at 2.02, O at 2.07, O at 2.13, O at 2.20 Å", "atoms_with_most_spin": [{"atom": "O85", "spin": 0.35, "from_the_added_atom_angstrom": 2.2, "bonds": "Ge at 1.76, Bi at 2.20 Å"}, {"atom": "O92", "spin": 0.23, "from_the_added_atom_angstrom": 2.1, "bonds": "Ge at 1.73, Bi at 2.13 Å"}, {"atom": "Bi108", "spin": 0.18}, {"atom": "O46", "spin": 0.14, "from_the_added_atom_angstrom": 2.1, "bonds": "Ge at 1.72, Bi at 2.07 Å"}], "unpaired_electrons_tried_in_either_method": [1], "starts": {"HSE06": 1, "r²SCAN": 14}, "largest_force_ev_per_angstrom": 0.011, "relaxed_positions_of_atoms_that_moved_over_0.15_angstrom": {"Ge20": [4.33, 5.18, 9.8], "Ge21": [1.99, 9.89, 6.25], "Ge23": [-0.52, 6.53, 10.39], "Ge26": [7.01, 4.8, 11.32], "Ge34": [9.38, 11.47, 6.75], "O37": [2.08, 3.48, 1.57], "O39": [2.94, 4.69, 10.75], "O46": [3.94, 6.38, 8.64], "O53": [8.0, 7.63, 0.06], "O55": [-0.56, 4.93, 11.12], "O56": [7.52, 1.87, 8.58], "O59": [6.65, 3.14, 11.72], "O61": [9.52, -0.03, 8.13], "O68": [2.03, 11.59, 6.58], "O73": [4.96, 3.74, 9.06], "O74": [5.93, 9.16, 7.28], "O76": [2.14, 9.77, 4.53], "O80": [10.99, 10.81, 6.84], "O81": [10.05, 6.8, 9.98], "O85": [0.25, 6.52, 8.81], "O90": [10.03, 2.34, 9.85], "O92": [3.13, 8.97, 7.17], "O96": [2.4, 9.32, 10.46], "O100": [7.98, 5.28, 1.35], "O104": [0.51, 9.05, 6.73], "O105": [5.59, 5.74, 10.88], "Bi108": [2.18, 7.33, 8.13]}}, {"charge": "−1", "unpaired_electrons": 0, "carriers": "on or beside the defect", "lowest_of_the_charges_tried_at_fermi_levels": "above 2.65 eV", "formation_energy_in_r2scan_ev": 4.42, "correction_included_in_hse06_ev": 0.16, "bonds_of_the_added_Bi": "O at 2.06, O at 2.14, O at 2.21, O at 2.36 Å", "other_minima": [{"uncorrected_energy_over_this_in_hse06_ev": 0.08, "unpaired_electrons": 0}], "unpaired_electrons_tried_in_either_method": [0, 2], "starts": {"HSE06": 3, "r²SCAN": 20}, "largest_force_ev_per_angstrom": 0.011, "relaxed_positions_of_atoms_that_moved_over_0.15_angstrom": {"Ge2": [6.73, 8.43, 10.23], "Ge5": [4.4, 2.08, 9.02], "Ge6": [9.01, 8.11, 1.4], "Ge7": [1.4, 0.57, 5.76], "Ge9": [1.81, 3.47, 5.36], "Ge12": [11.53, 9.25, 7.41], "Ge15": [1.22, 8.84, 3.36], "Ge16": [6.61, 1.24, 7.22], "Ge19": [3.39, 4.52, 0.95], "Ge20": [4.41, 5.16, 9.74], "Ge21": [2.07, 9.91, 6.19], "Ge23": [-0.57, 6.56, 10.33], "Ge26": [7.02, 4.75, 11.34], "Ge33": [9.28, 1.66, 8.44], "Ge34": [9.41, 11.44, 6.72], "O37": [2.1, 3.5, 1.5], "O39": [3.0, 4.68, 10.69], "O42": [-0.08, 9.85, 9.38], "O46": [4.1, 6.27, 8.51], "O47": [2.32, 8.69, 2.0], "O49": [5.15, 1.06, 10.22], "O52": [7.32, 7.32, 9.02], "O53": [7.93, 7.63, 0.14], "O54": [2.31, 1.84, 4.91], "O55": [-0.6, 4.94, 11.11], "O56": [7.54, 1.82, 8.58], "O57": [10.17, 7.03, 2.11], "O58": [6.88, 3.32, 3.15], "O59": [6.67, 3.09, 11.77], "O60": [4.81, 3.85, 1.68], "O61": [9.53, -0.06, 8.1], "O64": [6.4, 11.8, 7.33], "O68": [2.08, 11.62, 6.53], "O69": [8.37, 10.17, 6.19], "O71": [9.91, 9.39, 0.65], "O73": [5.07, 3.66, 9.14], "O74": [6.0, 9.11, 7.34], "O76": [2.08, 9.87, 4.45], "O78": [-0.17, 12.36, 4.79], "O80": [11.02, 10.8, 6.8], "O81": [9.98, 6.8, 10.07], "O85": [0.16, 6.63, 8.81], "O87": [7.96, 8.58, 2.72], "O88": [8.13, 4.74, 10.02], "O90": [10.05, 2.31, 9.83], "O91": [5.0, 8.55, 10.62], "O92": [3.25, 8.99, 6.97], "O94": [7.28, 1.85, 5.72], "O99": [-0.3, 9.57, 3.04], "O100": [8.01, 5.22, 1.36], "O102": [6.11, 9.01, 4.61], "O103": [7.04, 10.08, 9.68], "O104": [0.58, 9.09, 6.71], "O105": [5.61, 5.69, 10.92], "O107": [3.21, 6.18, 1.35], "Bi108": [2.3, 7.38, 8.16]}}, {"charge": "−2", "unpaired_electrons": 1, "carriers": "some trapped elsewhere in the film", "formation_energy_in_r2scan_ev": 9.45, "correction_included_in_hse06_ev": 0.78, "bonds_of_the_added_Bi": "O at 2.07, O at 2.14, O at 2.22, O at 2.36 Å", "atoms_with_most_spin": [{"atom": "Ge1", "spin": 0.48, "from_the_added_atom_angstrom": 6.8, "bonds": "O at 1.81, O at 1.84, O at 1.90, O at 1.93 Å"}, {"atom": "O89", "spin": 0.18, "from_the_added_atom_angstrom": 5.6, "bonds": "Ge at 1.72, Ge at 1.90 Å"}, {"atom": "O79", "spin": 0.15, "from_the_added_atom_angstrom": 6.5, "bonds": "Ge at 1.71, Ge at 1.93 Å"}], "other_minima": [{"uncorrected_energy_over_this_in_hse06_ev": 0.06, "unpaired_electrons": 1}, {"uncorrected_energy_over_this_in_hse06_ev": 0.23, "unpaired_electrons": 1, "carriers": "some spread over the cell"}], "unpaired_electrons_tried_in_either_method": [1], "starts": {"HSE06": 5, "r²SCAN": 20}, "largest_force_ev_per_angstrom": 0.03, "relaxed_positions_of_atoms_that_moved_over_0.15_angstrom": {"Ge1": [4.56, 0.24, 0.41], "Ge2": [6.73, 8.36, 10.18], "Ge5": [4.31, 1.93, 9.15], "Ge7": [1.44, 0.58, 5.71], "Ge8": [5.93, 10.47, 8.36], "Ge9": [1.83, 3.49, 5.38], "Ge12": [11.55, 9.25, 7.41], "Ge13": [0.11, 0.75, 2.92], "Ge15": [1.22, 8.85, 3.35], "Ge16": [6.56, 1.21, 7.29], "Ge19": [3.4, 4.64, 0.92], "Ge20": [4.39, 5.11, 9.68], "Ge21": [2.09, 9.93, 6.17], "Ge23": [-0.53, 6.59, 10.31], "Ge24": [3.64, 7.63, 2.33], "Ge25": [1.97, 2.11, 0.97], "Ge26": [7.0, 4.69, 11.29], "Ge31": [9.54, 6.93, 6.39], "Ge33": [9.25, 1.63, 8.49], "Ge34": [9.41, 11.43, 6.75], "Ge35": [8.68, 6.13, 9.14], "O37": [2.02, 3.77, 1.53], "O39": [2.94, 4.86, 10.65], "O44": [10.99, 11.69, 1.72], "O45": [1.69, 0.92, 2.21], "O46": [4.12, 6.13, 8.35], "O47": [2.34, 8.76, 2.01], "O49": [4.99, 0.88, 10.33], "O52": [7.36, 7.27, 8.96], "O53": [7.96, 7.61, 0.1], "O54": [2.34, 1.88, 4.92], "O55": [-0.63, 4.97, 11.05], "O56": [7.51, 1.77, 8.65], "O58": [6.83, 3.3, 3.09], "O59": [6.61, 3.06, 11.73], "O60": [4.86, 4.03, 1.64], "O61": [9.55, -0.08, 8.14], "O63": [5.17, 8.39, 2.05], "O64": [6.42, 11.78, 7.34], "O65": [4.88, 1.5, 7.53], "O67": [9.19, 5.64, 7.53], "O68": [2.1, 11.64, 6.52], "O69": [8.4, 10.14, 6.21], "O71": [9.93, 9.41, 0.63], "O72": [10.19, 8.19, 7.41], "O73": [4.97, 3.54, 9.22], "O74": [6.01, 9.07, 7.32], "O75": [5.6, 0.98, 1.75], "O76": [2.05, 9.92, 4.43], "O78": [-0.09, 12.37, 4.7], "O79": [3.53, 1.87, 0.29], "O80": [11.02, 10.79, 6.8], "O81": [10.01, 6.81, 10.02], "O82": [3.63, 7.21, 4.04], "O85": [0.24, 6.68, 8.8], "O88": [8.17, 4.7, 10.01], "O89": [4.44, 10.93, 11.97], "O90": [10.03, 2.27, 9.87], "O91": [5.0, 8.42, 10.49], "O92": [3.29, 8.97, 6.88], "O93": [0.91, 7.23, 3.92], "O94": [7.24, 1.86, 5.8], "O97": [4.35, 10.7, 9.05], "O99": [-0.31, 9.56, 3.01], "O100": [7.97, 5.21, 1.31], "O101": [7.97, 7.44, 5.82], "O103": [7.05, 10.02, 9.65], "O104": [0.6, 9.11, 6.71], "O105": [5.65, 5.68, 10.78], "O107": [3.26, 6.31, 1.31], "Bi108": [2.4, 7.38, 8.15]}}]}